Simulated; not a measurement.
{"formula": "Pt2Ag4Au3", "space_group": "C2/m", "property": "orbital make-up of the electronic states", "method": {"name": "r²SCAN, with Löwdin's projections of the states", "program": "our DFT code", "known_error": "In our tests on 61 crystals, our DFT code and VASP agreed within 0.05 eV on a centre and 1 point on a share nine times in ten, but another choice of orbitals often changes a share by 10 to 60% of itself, and typically moves a centre by 0.1 eV, or by 0.3 for an early metal's d and 0.7 for a metal's p."}, "notes": ["Our DFT code projects the states on free atoms' orbitals, made orthogonal by Löwdin's method, and our own script averages over energy, so counts and shares are approximate.", "A shell's centre is the mean energy of the middle 80% of its filled states, over all its element's atoms, and its marks are the means around their 10% and 90% points. Its count includes its share of the bonds, so a formally empty shell has one too.", "Energies are from the Fermi level, and states are counted down to −12 eV. A shell may have gaps between its marks, so its centre is a mean and needn't be a level. Weight in a distant band can pull a mark far out, and the centre too.", "Densities of states are of both spins, and are converged to about 5%, except beside narrow peaks and in dips. Those at the Fermi level are averaged over about 0.1 eV, so beside a steep edge they take in its tail.", "These states are calculated without spin–orbit coupling, which would split Au 5d and Pt 5d."], "caution": "Some of these results are doubtful; see the notes after them.", "values": {"filled_shells": {"Pt 5d": {"electrons_per_atom": 9.2, "centre_eV": -2.42, "lower_mark_eV": -5.3, "upper_mark_eV": -0.9}, "Ag 4d": {"electrons_per_atom": 9.9, "centre_eV": -4.52, "lower_mark_eV": -6.1, "upper_mark_eV": -2.7}, "Au 5d": {"electrons_per_atom": 9.8, "centre_eV": -4.25, "lower_mark_eV": -6.1, "upper_mark_eV": -2.1}}, "states_at_the_fermi_level_per_eV_per_atom": 0.33, "mean_states_per_eV_per_atom_in_ranges_from_the_fermi_level": {"−1.5 to 0 eV": 0.79, "−0.3 to 0 eV": 0.34, "0 to 0.3 eV": 0.3, "0 to 1.5 eV": 0.26}, "shares_at_the_fermi_level_percent": {"Pt 5d": 34, "Au 5d": 10, "Ag 4d": 8, "the rest": 48}, "states_at_the_fermi_level_per_eV_per_atom_of_its_element": {"Pt 5d": 0.51, "Ag 4d": 0.056, "Au 5d": 0.1}}, "structure": {"cell": {"a": 12.15, "b": 4.073, "c": 6.444, "beta": 108.71}, "sites": [["Pt", "4i", 0.33, 0, -0.0004], ["Ag", "4i", 0.2224, 0, 0.3313], ["Ag", "4i", 0.4452, 0, 0.6711], ["Au", "2a", 0, 0, 0], ["Au", "4i", 0.112, 0, 0.6687]], "relaxed_in": "r²SCAN", "starting_structure": "a calculated one from the Alexandria database"}, "ground_state": {"method": "r²SCAN", "program": "our DFT code", "energy_above_hull_meV_per_atom": 31, "magnetic_order": "none"}, "notes_on_the_results": {"notes": ["Within 1.5 eV of the Fermi level the density of states, per eV and atom and averaged over about 0.1 eV, is highest (1.56) at −1.20 eV. Within 1.5 eV of the Fermi level it is lowest (0.22) at +1.00 eV.", "The rest of the states lies in shells that aren't named, such as most elements' outer s, or in no orbital, as between the atoms. At the Fermi level it is so large that the named shells are a poor description. Most metals' empty p shells aren't projected on, so their neighbours' counts and shares take in part of that weight."]}, "run_times": {"this_property": ["Our DFT code, r²SCAN single point with density of states (9 atoms, 486 k-points, 3,179-point k-mesh for the density of states): 43 s on 16 vCPUs (AMD EPYC)."]}}